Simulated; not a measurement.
{"formula": "Mg3Au4Ga", "space_group": "P4/mmm", "property": "orbital make-up of the electronic states", "method": {"name": "r²SCAN, with Löwdin's projections of the states", "program": "our DFT code", "known_error": "In our tests on 61 crystals, our DFT code and VASP agreed within 0.05 eV on a centre and 1 point on a share nine times in ten, but another choice of orbitals often changes a share by 10 to 60% of itself, and typically moves a centre by 0.1 eV, or by 0.3 for an early metal's d and 0.7 for a metal's p."}, "notes": ["Our DFT code projects the states on free atoms' orbitals, made orthogonal by Löwdin's method, and our own script averages over energy, so counts and shares are approximate.", "A shell's centre is the mean energy of the middle 80% of its filled states, over all its element's atoms, and its marks are the means around their 10% and 90% points. Its count includes its share of the bonds, so a formally empty shell has one too.", "Energies are from the Fermi level, and states are counted down to −12 eV, or −17 for Ga 4s and Ga 4p. A shell may have gaps between its marks, so its centre is a mean and needn't be a level. Weight in a distant band can pull a mark far out, and the centre too.", "Densities of states are of both spins, and are converged to about 5%, except beside narrow peaks and in dips. Those at the Fermi level are averaged over about 0.1 eV, so beside a steep edge they take in its tail.", "These states are calculated without spin–orbit coupling, which would split Au 5d."], "caution": "Some of these results are doubtful; see the notes after them.", "values": {"filled_shells": {"Au 5d": {"electrons_per_atom": 9.8, "centre_eV": -5.17, "lower_mark_eV": -6.3, "upper_mark_eV": -3.9}, "Ga 4s": {"electrons_per_atom": 1.5, "centre_eV": -6.54, "lower_mark_eV": -9.6, "upper_mark_eV": -1.2}, "Ga 4p": {"electrons_per_atom": 2.9, "centre_eV": -3.99, "lower_mark_eV": -7.4, "upper_mark_eV": -0.7}}, "states_at_the_fermi_level_per_eV_per_atom": 0.25, "mean_states_per_eV_per_atom_in_ranges_from_the_fermi_level": {"−1.5 to 0 eV": 0.27, "−0.3 to 0 eV": 0.25, "0 to 0.3 eV": 0.25, "0 to 1.5 eV": 0.26}, "shares_at_the_fermi_level_percent": {"Ga 4p": 21, "Au 5d": 11, "Ga 4s": 5, "the rest": 64}, "states_at_the_fermi_level_per_eV_per_atom_of_its_element": {"Au 5d": 0.054, "Ga 4s": 0.093, "Ga 4p": 0.41}}, "structure": {"cell": {"a": 4.548, "c": 6.672}, "sites": [["Mg", "1a", 0, 0, 0], ["Mg", "1b", 0, 0, 0.5], ["Mg", "1c", 0.5, 0.5, 0], ["Au", "4i", 0, 0.5, 0.2545], ["Ga", "1d", 0.5, 0.5, 0.5]], "relaxed_in": "r²SCAN", "starting_structure": "a calculated one from the Alexandria database"}, "ground_state": {"method": "r²SCAN", "program": "our DFT code", "energy_above_hull_meV_per_atom": 31, "magnetic_order": "none"}, "notes_on_the_results": {"notes": ["Within 1.5 eV of the Fermi level the density of states, per eV and atom and averaged over about 0.1 eV, is highest (0.37) at the upper end of that range. Within 1.5 eV of the Fermi level it is lowest (0.24) at +0.40 eV.", "The rest of the states lies in shells that aren't named, such as most elements' outer s, or in no orbital, as between the atoms. At the Fermi level it is so large that the named shells are a poor description. Most metals' empty p shells aren't projected on, so their neighbours' counts and shares take in part of that weight."]}, "run_times": {"this_property": ["Our DFT code, r²SCAN single point with density of states (8 atoms, 384 k-points, 2,250-point k-mesh for the density of states): 14 s on 16 vCPUs (AMD EPYC)."]}}